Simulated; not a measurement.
{"formula": "La3ONS2", "space_group": "C2/m", "property": "point defect", "of": {"defect": "S vacancy", "site": ["S", "4i", 0.369, 0, 0.5235]}, "method": {"name": "r²SCAN supercell at one k-point, searched from several starting structures in PBEsol, relaxed in VASP, given its energies by single points in our DFT code, corrected for its size, and set against HSE06's band edges", "program": "VASP 6.6.1 for the supercells' structures, with our DFT code for their energies, our DFT code for the band edges and the permittivity, and pydefect 0.10.1 for the correction", "known_error": "Seven anion vacancies' levels were 0.6 eV from measured ones on average; formation energies were 0.5 eV off for Schottky and Frenkel pairs, nearly all in halides, and a like calculation of neutral oxygen vacancies was 0.8 eV off. All those tests but the oxygen vacancies' had VASP's energies for the supercells, and not our DFT code's. The cells weren't relaxed again in our DFT code, which would usually change the energies only slightly. A capture's relaxation and emission peak are more sensitive to that."}, "notes": ["The remaining notes are on the crystal's structure and ground state.", "The gap in r²SCAN is typically 20 to 30% too narrow, by our tests."], "caution": "Some of these results are doubtful; see the notes after them.", "structure": {"cell": {"a": 15.88, "b": 4.091, "c": 10.07, "beta": 97.78}, "sites": [["La", "4i", 0.0447, 0, 0.2696], ["La", "4i", 0.2014, 0, 0.6706], ["La", "4i", 0.3854, 0, 0.0481], ["O", "4i", 0.4663, 0, 0.8565], ["N", "4i", 0.1013, 0, 0.8105], ["S", "4i", 0.2108, 0, 0.1552], ["S", "4i", 0.369, 0, 0.5235]], "relaxed_in": "r²SCAN", "starting_structure": "a calculated one, made by putting other elements into a structure from the Materials Project or the Crystallography Open Database and relaxing it with the learned potential PET-OMat"}, "values": {"host_band_gap_eV": 2.93, "stable_charges": [2, 1, 0], "further_charges_may_be_stable": true, "transition_levels": [{"charges": "+2/+1", "above_valence_band_eV": 1.75, "below_conduction_band_eV": 1.18}, {"charges": "+1/0", "above_valence_band_eV": 2.69, "below_conduction_band_eV": 0.24}], "formation_energy_with_fermi_level_at_valence_band_top_eV": {"+2": -3.21, "+1": -1.46, "0": 1.23}, "formation_energy_with_fermi_level_in_mid_gap_eV": -0.28, "growth_for_these_energies": {"favours_the_defect": "most", "chemical_potentials_from_elements_at_0_K_eV": {"S": -3.91}, "in_equilibrium_with": ["solid La₄N₂S₃ from the Materials Project", "solid LaS from the Materials Project", "solid La₃N₂S from OQMD"]}, "opposite_growth": {"chemical_potentials_from_elements_at_0_K_eV": {"S": -2.67}, "in_equilibrium_with": ["N₂ gas at 1000 K and 1 bar", "solid La₄N₂S₃ from the Materials Project", "solid La₃NS₃ from the Materials Project"], "adds_to_formation_energy_eV": 1.24}, "unpaired_electrons": {"+2": 0, "+1": 1, "0": 0}, "capture_of_a_carrier": {"charge_before": 1, "captures": "hole", "zero_phonon_line_eV": 1.75, "relaxation_energy_eV": 0.53, "mean_phonon_energy_meV": 30, "huang_rhys_factor": null, "classical_barrier_to_nonradiative_capture_eV": null, "emission_peak_if_radiative_eV": 1.22, "emission_width_at_300_K_eV": 0.41}}, "ground_state": {"method": "r²SCAN", "program": "our DFT code", "energy_above_hull_meV_per_atom": 4, "magnetic_order": "none"}, "notes_on_the_results": {"notes": ["Charges from +2 to 0 were calculated, in a supercell of 56 atoms whose images lie 10.0 Å apart. There, at one mean-value k-point, away from Γ, VASP relaxed seven defect structures with PBEsol, and then, with r²SCAN, the best at each charge that the defect held. A relaxation stops, often at its first step in the second functional, once it is predicted to gain under 4 meV more in the first or 8 meV in the second, and that gain is counted. One that runs out of steps may have up to 50 meV left. The size correction (after Kumagai and Oba) uses a static permittivity of 15.0 to 19.7 by axis. Of two sites it is on the one that is lowest at a charge of +2, by 0.17 eV in PBEsol. Its other charges were started only there, and on another site its levels may differ.", "Aligned by the mean electrostatic potential, HSE06's valence-band top lies 0.47 eV below r²SCAN's, and its conduction-band bottom 0.16 eV above r²SCAN's, whose gap is 2.29 eV with the supercell's settings. Unless it is said below, a deep level stays put while those edges move, so its depth changes by that edge's shift.", "The formation energies and levels are from single points in our DFT code with r²SCAN, at the same k-point, on the structures that VASP relaxed: the perfect cell's and the defect's at charges of +2, +1 and 0. The elements' energies are our DFT code's too, as the chemical potentials are. The structures, the spins, the orbitals that decide which states count and the relaxation that follows a capture are VASP's. So are r²SCAN's own gap and band edges above, and the energy by which the perfect crystal traps a carrier, which therefore compares only roughly with the energies here.", "At a charge of +2, one S atom nearby moves 1.0 Å towards the site, and then has 6 La at 3.10 to 3.68 Å, 1 O at 3.67 Å and 2 N at 3.69 Å. At a charge of +1, with one unpaired electron and 69% of the atoms' spin on five La, its 5 nearest La (at first 2.94 to 3.22 Å away) move about 0.05 Å outwards, and its nearest O (at first 3.50 Å away) moves about 0.05 Å inwards. At a charge of 0, its 5 nearest La (at first 2.94 to 3.22 Å away) move by under 0.05 Å on average, and its nearest O (at first 3.50 Å away) moves about 0.05 Å inwards.", "These energies put the crystal 4 meV per atom above its competing phases of other formulas, which is within the functional's error, so it is taken as level with them, which narrows the chemical potentials' range or fixes them.", "At a charge of +1 the defect can capture a hole from the valence-band top, which frees 1.75 eV. The atoms then move, by 5.8 amu^½ Å in mass-weighted distance, and give 0.53 eV to phonons, so the emission peaks at 1.22 eV. Of that relaxation, 0.22 eV is the correction for the cell's size, mostly for the ions' polarisation beyond it. The motion and its forces are only those within the cell. By the forces that set off that motion, the phonons' mean energy is 30 meV. That makes the band 0.29 eV wide at half its height in the cold, and 0.41 eV at 300 K. The classical barrier to capture and the Huang–Rhys factor are too sensitive to the small forces that were left on the initial structure to be given. Any error in HSE06's gap passes into these energies. Stiff modes rule the phonons' mean energy, so a Huang–Rhys factor made from it would be a lower bound. The hole is taken from its band's edge, though by this method it first traps itself in this crystal, by 0.29 eV, which would lower the zero-phonon line by as much. In our tests in GaN, this method's emission peaks were 0.15 to 0.9 eV too low.", "Much of the conduction-band bottom lies on La, whose 4f levels r²SCAN misplaces, so the defect's levels are less sure than usual. No run was made at a negative charge, since the search stops where PBEsol shows no level of the defect's own for more electrons, so such a state isn't ruled out.", "N₂ and O₂ are taken as no richer than at 1000 K and 1 bar, and all else is at 0 K. With the Fermi level less than 1.60 eV above the valence-band top its energy is below zero, so it would form until it had pushed the Fermi level back.", "Only the nearest neighbours are listed, so longer bonds may be left out. HSE06 often makes so wide a gap too narrow, by a few tenths of an eV or, in the widest, by over 2 eV, so levels may lie further from one edge or both than is given, and one just inside the true gap may be missed. The edges' error also passes into the formation energies of charged states, and of those with a shallow or localised carrier."]}, "run_times": {"this_property": ["Our DFT code, r²SCAN single point (14 atoms, 36 k-points): 15 s on 4 vCPUs (Intel Xeon).", "Our DFT code, HSE06 single point with band energies (14 atoms, 36 k-points, bands at 3 k-points): 3.4 min on 16 vCPUs (Intel Xeon).", "Our DFT code, r²SCAN single point with band energies (14 atoms, 60 k-points, bands at 4 k-points): 25 s on 4 vCPUs (Intel Xeon).", "Our DFT code, r²SCAN DFPT Γ-point phonons, permittivity and Born charges with their ground state (14 atoms, 60 k-points, further k-points of its own for the field's response): 52 s on 16 vCPUs (AMD EPYC).", "pydefect, finite-size charge corrections, 9 runs: 2 to 3 s each on 4 vCPUs (AMD EPYC), summing to 20 s.", "Our DFT code, r²SCAN single point, 4 runs (1 k-point): from 41 s (55 atoms) to 2.2 min (55 atoms, spin-polarised, charged cell) on 4 vCPUs (Intel Xeon), summing to 4.8 min.", "Its runs, timed or not, include those on the perfect crystal, and any on an element, but not those behind its hull of competing phases."]}}